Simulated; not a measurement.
{"formula": "Cu3PSe4", "space_group": "I-42m", "property": "surface energy and band edges", "of": {"face": "(1 0 1)", "terminations": ["half a plane of Cu, with Se at 0.67 Å and Cu at 1.22 Å beneath it as cut", "half a plane of Cu, with Se at 0.68 Å and Cu at 1.23 Å beneath it as cut"]}, "method": {"name": "r²SCAN on a slab, with HSE06 for the band edges that are marked so", "program": "dft", "known_error": "In our tests on ten faces, ionisation energies were on average 0.4 eV off in HSE06 and 0.8 in r²SCAN, and up to 1.1 and 1.7 too low (MgO), and seven faces' affinities 0.3 and 0.4 eV off on average, and up to 0.9 and 1.2; the surface energy is untested."}, "notes": ["The cut leaves half of one plane on each side, and a face that ends in a whole plane can have very different values.", "The cut breaks 12.0 Cu–Se (2.38 to 2.43 Å) bonds per nm², for the two new faces together.", "The slab's two sides differ, so its energy and stress are their means, and any pair of numbers is in the order of the terminations.", "The slab is bare and stoichiometric. A learned potential (PET-OMat) chose its cut and starting positions, from which r²SCAN relaxed it, with its middle held. A reconstruction may have been missed.", "The remaining notes are on the crystal's structure and ground state.", "r²SCAN puts Cu's and Ag's filled d levels too high, so such a compound's gap is typically 0.6 to 1.1 eV too narrow, and can close."], "caution": "Some of these results are doubtful; see the notes after them.", "structure": {"cell": {"a": 5.497, "c": 10.826}, "sites": [["Cu", "2a", 0, 0, 0], ["Cu", "4d", 0, 0.5, 0.25], ["P", "2b", 0, 0, 0.5], ["Se", "8i", 0.239, 0.239, 0.3767]], "relaxed_in": "r²SCAN", "starting_structure": "a calculated one from the Open Quantum Materials Database", "slab": {"atoms": 80, "thickness_A": 24.5, "surface_cell": {"a": 6.66, "b": 10.24, "gamma": 102.0}}}, "values": {"mean_surface_energy_J_per_m2": 0.34, "ionisation_energy_eV": [4.61, 4.6], "electron_affinity_eV": [4.33, 4.33], "ionisation_energy_hse06_eV": [5.05, 5.05], "electron_affinity_hse06_eV": [4.09, 4.09], "mean_tensile_surface_stress_averaged_over_directions_N_per_m": -0.3, "outer_atoms_move_out_from_slab_middle_A": [{"Cu": -1.16}, {"Cu": -1.06}]}, "ground_state": {"method": "r²SCAN", "program": "dft", "energy_above_hull_meV_per_atom": 0, "magnetic_order": "none"}, "notes_on_the_results": {"notes": ["Relaxing forms new Cu–Cu bonds of 2.66 Å.", "It moves Cu atoms by up to 1.3 Å, so the values are of a face that has rearranged, and may no longer end as it was cut.", "Another cut of this face gives 0.36 J/m²."]}, "run_times": {"this_property": ["The learned potential PET-OMat, first guess at the structure, which DFT may not use (8 atoms): 10 s on 4 vCPUs (AMD EPYC).", "The learned potential PET-OMat, screening and relaxations of candidate slabs, 3 runs (at most 128 atoms): from 44 s (1 face) to 5.5 min (13 faces) on 16 vCPUs, summing to 7.5 min.", "r²SCAN single point, 14 runs (cell with vacuum): from 20 s (48 atoms, 6 k-points) to 2.2 min (80 atoms, 15 k-points) on 16 vCPUs (AMD EPYC), summing to 16 min.", "r²SCAN single point, 10 runs: from 23 s (24 atoms, 9 k-points, cell with vacuum) to 3.0 min (8 atoms, 1,260 k-points) on 4 vCPUs (AMD EPYC), summing to 11 min.", "r²SCAN relaxation in a fixed cell, 9 runs (cell with vacuum): from 22 s (24 atoms, 25 k-points, 4 steps) to 4.1 min (80 atoms, 12 k-points, 6 steps) on 16 vCPUs (AMD EPYC), summing to 14 min.", "HSE06 single point with band energies (8 atoms, 5×5×5 k-mesh, bands at 3 k-points): 42 s on 16 vCPUs (AMD EPYC).", "HSE06 single point (8 atoms, 5×5×5 k-mesh): 34 s on 16 vCPUs (AMD EPYC).", "r²SCAN single point with band energies, 2 runs (8 atoms, bands at 1 k-point): 11 s (5×5×5 k-mesh) and 13 s (147 k-points) on 4 vCPUs (AMD EPYC).", "r²SCAN single point with band energies, 3 runs (cell with vacuum): from 72 s (32 atoms, 36 k-points, bands at 28 k-points) to 4.3 min (80 atoms, 18 k-points, bands at 18 k-points) on 16 vCPUs, summing to 9.8 min.", "HSE06 single point, 4 runs (cell with vacuum): from 45 s (24 atoms, 9 k-points) to 3.8 min (48 atoms, 6 k-points) on 16 vCPUs (AMD EPYC), summing to 11 min.", "Together these used 17 vCPU-hours.", "These runs were for 5 cuts of its faces together."]}}